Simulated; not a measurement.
{"formula": "TlBaCrCl6", "space_group": "P-31c", "property": "magnetic ground state among collinear orders", "method": {"name": "r²SCAN+U+rVV10 (U = 1 eV on Cr)", "program": "dft", "known_error": "On oxides and halides with a U in our tests, it told rightly whether a magnet has a net moment or is an antiferromagnet in 158 of 184, missed measured ordered moments by 0.3 μB on average, and gave an order to 10 of 11 that really have none. Its competing phases and elements may have used any of our builds. Put on one zero, their energies agreed within 0.13 meV per atom in nine of ten, but about one magnetic run in fifty ended in another state."}, "notes": ["The moments are spins alone, and a site's is that within a sphere whose radius is about 0.4 of its atom's shortest bond.", "The values with spin–orbit coupling rest on a further run, with no atom moved and the spins started along c. All the others leave it out.", "In our tests on five chlorides and bromides, the gap in r²SCAN with a U was up to 1.5 eV too narrow."], "caution": "Some of these results are doubtful; see the notes after them.", "values": {"magnetic_order": "ferromagnetic", "kind_of_order_is_decided_in_this_method": false, "net_moment_μB_per_formula_unit": 3.0, "magnetisation_T": 0.13, "site_moments_μB": {"Cr": 2.75}, "with_spin_orbit": {"sizes_of_spin_moments_μB": {"Cr": 2.75}, "net_spin_moment_μB_per_formula_unit": 3.0}, "without_it_on_the_same_k_points": {"sizes_of_spin_moments_μB": {"Cr": 2.75}, "net_spin_moment_μB_per_formula_unit": 3.0}, "list_of_orders": [{"order": "spins opposed in 1/3 of the Cr–Cr pairs at 7.09 Å and 2/3 at 7.38 Å", "energy_meV_per_magnetic_atom": 0.0}, {"order": "spins opposed in half of the Cr–Cr pairs at 7.09 Å and 2/3 at 7.38 Å", "energy_meV_per_magnetic_atom": 0.0}, {"order": "parallel spins", "energy_meV_per_magnetic_atom": 0}, {"order": "spins opposed in 2/3 of the Cr–Cr pairs at 7.09 Å and 2/3 at 7.38 Å", "energy_meV_per_magnetic_atom": 0.0}, {"order": "spins opposed in all of the Cr–Cr pairs at 7.09 Å and none at 7.38 Å", "energy_meV_per_magnetic_atom": 0.4}]}, "structure": {"cell": {"a": 7.378, "c": 11.337}, "sites": [["Tl", "2b", 0, 0, 0], ["Ba", "2c", "1/3", "2/3", 0.25], ["Cr", "2d", "2/3", "1/3", 0.25], ["Cl", "12i", 0.0714, 0.4057, 0.6292]], "relaxed_in": "r²SCAN+U+rVV10 (U = 1 eV on Cr)", "starting_structure": "a calculated one from the Alexandria database"}, "ground_state": {"method": "r²SCAN+U+rVV10", "program": "dft", "energy_above_hull_meV_per_atom": 97}, "notes_on_the_results": {"notes": ["By their coarse meshes of k-points, the list's energies can be several meV off.", "The magnetic order is undecided, since the lowest states are too close to rank with confidence. One of them has opposed spins and no net moment, and the values are for another. The spins lie 7.1 Å or more apart and hardly couple, so they would be paramagnetic at all but the lowest temperatures.", "This is the lowest state found from 12 collinear starts. The list's distances and energies, per Cr, are from rougher runs with fewer k-points, on the structure relaxed from parallel spins. With the full k-points, and relaxed only where that promised a gain, the best other state lies within 0.1 meV per Cr of it. The gap depends on the order: in r²SCAN+U+rVV10 and on the same k-points, another state, with opposed spins and no net moment, has a gap that is 0.10 eV wider. The list leaves out further states, from +0.2 up."]}}